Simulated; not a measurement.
{"formula": "LuCo2", "space_group": "Fd-3m", "property": "magnetic ground state among collinear orders", "method": {"name": "r²SCAN", "program": "our DFT code", "known_error": "On metals of V to Ni other than oxides and halides in our tests, it told rightly whether a magnet has a net moment or is an antiferromagnet in 82 of 96, made strong magnets' net moments 14% too large on average, and gave moments to 13 of 22 that have no magnetic order. Its competing phases and elements may have used one too. Put on one zero, their energies agreed within 0.13 meV per atom in nine of ten, but about one magnetic run in fifty ended in another state."}, "notes": ["The moments are spins alone, and a site's is that within a sphere whose radius is about 0.4 of its atom's shortest bond.", "Moments that are too large can reverse the polarisation's sign, as they do in iron.", "In our tests r²SCAN made most magnetic metals' net moments too large, a few by over half. A weak moment can be several times too large, and even a large one may not be real."], "caution": "Some of these results are doubtful; see the notes after them.", "values": {"magnetic_order": "ferromagnetic", "kind_of_order_is_decided_in_this_method": true, "net_moment_μB_per_formula_unit": 2.18, "magnetisation_T": 0.58, "site_moments_μB": {"Lu": -0.27, "Co": 1.5}, "spin_polarisation_at_fermi_level_percent": -69, "list_of_orders": [{"order": "parallel spins", "energy_meV_per_magnetic_atom": 0}, {"order": "spins opposed in 1/4 of the Co–Co pairs at 2.49 Å and half at 4.32 Å", "energy_meV_per_magnetic_atom": 88}, {"order": "spins opposed in 1/3 of the Co–Co pairs at 2.49 Å and 2/3 at 4.32 Å", "energy_meV_per_magnetic_atom": 125}, {"order": "spins opposed in 2/3 of the Co–Co pairs at 2.49 Å and 2/3 at 4.32 Å (1.1 μB on Co)", "energy_meV_per_magnetic_atom": 176}]}, "structure": {"origin_choice": 2, "cell": {"a": 7.053}, "sites": [["Lu", "8a", 0.125, 0.125, 0.125], ["Co", "16d", 0.5, 0.5, 0.5]], "relaxed_in": "r²SCAN", "starting_structure": "a measured one from the Crystallography Open Database"}, "measured": ["Measurements find no magnetic order (quoted by Kozlenko et al., Scientific Reports, 2015)."], "ground_state": {"method": "r²SCAN", "program": "our DFT code", "energy_above_hull_meV_per_atom": 0}, "repeats": [{"of": "relaxation and ground state", "report": ["VASP relaxed LuCo₂ again in r²SCAN, from our DFT code's structure but with its own starting spins, with VASP's own PAW files and energies of the elements. Our DFT code's values are in brackets.", "It has space group Fd-3m, with a = 7.067 Å (7.053 Å).", "Formation energy: −0.187 eV per atom (−0.200).", "Volume: 14.70 Å³ per atom (14.62).", "Gap: 0.00 eV (0.00).", "Net moment: 2.25 μB per formula unit (2.18).", "Largest site moment: 1.53 μB (1.50).", "Magnetism: ferromagnetic, with a net moment of 2.25 μB per formula unit (μ₀M = 0.594 T). The moments within atomic spheres, whose radii are about 0.4 of each atom's shortest bond and so grow with it, are Lu −0.27, Co 1.53 μB. The opposed moments on Lu are too small to count in the order's name, and over 0.5 μB they would make it ferrimagnetic.", "This is the lowest state found from six collinear starts. On the structure relaxed from parallel spins, rougher runs with fewer k-points give the states these energies in meV per Co, by the share of Co–Co pairs that are opposed: parallel, 0; 1/4 at 2.50 Å and half at 4.33 Å, +88; 1/3 at 2.50 Å and 2/3 at 4.33 Å, +126; 2/3 at 2.50 Å and 2/3 at 4.33 Å (1.1 μB on Co), +179. With each relaxed and with the full k-points, the best other state lies 63 meV per Co higher. The list leaves out further states, from +212 up."], "run_times": {"this_calculation": ["VASP, r²SCAN single point, 7 runs (6 atoms): from 2.6 min (7×7×7 k-mesh, light settings) to 11 min (7×7×7 k-mesh, spin-polarised, light settings) on 4 vCPUs (Intel Xeon), summing to 42 min.", "VASP, r²SCAN single point, 4 runs (12 atoms, spin-polarised): from 11 min (256 k-points, light settings) to 72 min (216 k-points, light settings) on 16 vCPUs, summing to 1.8 h.", "The learned potential PET-OMat, finite-difference Hessian to precondition DFT's relaxation, 5 runs: from 7 s to 10 s (both of those: 6 atoms) on 4 vCPUs, summing to 43 s.", "VASP, r²SCAN relaxation, 5 runs (spin-polarised): from 4.0 min (6 atoms, 6×6×6 k-mesh, 2 steps) to 82 min (12 atoms, 108 k-points, 8 steps) on 16 vCPUs, summing to 3.0 h.", "VASP, r²SCAN single point with band energies (6 atoms, 8×8×8 k-mesh, bands at 68 k-points, spin-polarised): 9.0 min on 16 vCPUs (Intel Xeon).", "Together these used 83 vCPU-hours."]}}], "notes_on_the_results": {"notes": ["By their coarse meshes of k-points, the list's energies can be several meV off.", "The polarisation is averaged over about 0.1 eV, and is negative since it favours the minority spin.", "The opposed moments on Lu are too small to count in the order's name, and over 0.5 μB they would make it ferrimagnetic.", "This is the lowest state found from six collinear starts. The list's distances and energies, per Co, are from rougher runs with fewer k-points, on the structure relaxed from parallel spins. With the two compared states relaxed and with the full k-points, the best other state lies 63 meV per Co higher. The list leaves out further states, from +210 up."]}}